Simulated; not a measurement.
{"formula": "HfTiO4", "space_group": "P1", "property": "Seebeck coefficient against doping and temperature", "of": {"carriers": "electrons"}, "method": {"name": "Boltzmann equation at a constant relaxation time, on r²SCAN's bands with spin–orbit coupling", "program": "The DFT code and BoltzTraP2 26.3.1", "known_error": "In our only tests with gaps over 1 eV in r²SCAN, on three oxides and TiCoSb, whose gaps reach 2.2 eV, it fell short of all 14 measured coefficients, typically by a third. Our checks add no k-points between the lines that a note describes, so a value can occasionally be off by several times what they show, above all where many bands cross near an edge, as in a supercell."}, "notes": ["Each mass is that of one parabolic band with as many electrons and the same conductivity or Seebeck coefficient.", "While one sign of carrier conducts, the coefficient depends on how the relaxation time changes with energy, and not on its length. The second set of values has scattering in proportion to the density of states, which in doped crystals missed measurements by more, nearly always falling short, and sometimes had the wrong sign.", "Doping only moves the Fermi level in the static crystal's bands, which is crude at 10²¹ per cm³. Phonon drag and polarons are left out, and whether the crystal can be so doped or so heated isn't calculated.", "The remaining notes are on the crystal's structure and ground state.", "In a wide-gap oxide of Ti, V, Nb, Ta, Mo or W, the gap in r²SCAN is typically 0 to 15% below the measured edge of absorption, by our tests."], "caution": "Some of these results are doubtful; see the notes after them.", "values": {"net_doping_per_cm3": [1e+18, 1e+19, 1e+20, 1e+21], "seebeck_coefficient_microvolt_per_K": {"300 K": [-724, -525, -327, -126], "600 K": [-770, -572, -373, -174], "900 K": [-805, -607, -408, -210]}, "seebeck_coefficient_with_scattering_by_density_of_states_microvolt_per_K": {"300 K": [-732, -534, -336, -142], "600 K": [-768, -570, -371, -166], "900 K": [-788, -589, -390, -188]}, "seebeck_coefficient_by_axis_microvolt_per_K": {"best conducting": {"300 K": [-727, -529, -330, -128], "600 K": [-765, -566, -368, -165], "900 K": [-791, -593, -394, -193]}, "second": {"300 K": [-688, -490, -291, -95], "600 K": [-837, -639, -443, -273], "900 K": [-906, -707, -510, -316]}, "third": {"300 K": [-706, -508, -308, -102], "600 K": [-778, -579, -381, -193], "900 K": [-846, -648, -450, -261]}}, "conductivity_over_relaxation_time_1e18_per_ohm_m_s": {"300 K": [0.0038, 0.037, 0.37, 3.4], "600 K": [0.0029, 0.029, 0.29, 2.7], "900 K": [0.0022, 0.022, 0.22, 2.0]}, "conductivity_over_relaxation_time_by_axis_1e18_per_ohm_m_s": {"best conducting": {"300 K": [0.01, 0.1, 1.0, 9.3], "600 K": [0.0079, 0.079, 0.79, 7.2], "900 K": [0.0058, 0.058, 0.57, 5.2]}, "second": {"300 K": [0.00077, 0.0077, 0.075, 0.52], "600 K": [0.00063, 0.0063, 0.063, 0.61], "900 K": [0.00074, 0.0074, 0.074, 0.76]}, "third": {"300 K": [0.00029, 0.0029, 0.029, 0.23], "600 K": [0.00021, 0.0021, 0.021, 0.18], "900 K": [0.00018, 0.0018, 0.018, 0.17]}}, "fermi_level_above_the_conduction_band_bottom_eV": {"300 K": [-0.17, -0.11, -0.05, 0.03], "600 K": [-0.38, -0.26, -0.14, 0.0], "900 K": [-0.6, -0.43, -0.25, -0.06]}, "conductivity_mass_in_electron_masses": {"300 K": [7.5, 7.5, 7.6, 8.4], "600 K": [9.6, 9.6, 9.7, 11], "900 K": [13, 13, 13, 14]}, "seebeck_mass_in_electron_masses": {"300 K": [6.0, 5.9, 5.8, 4.8], "600 K": [4.3, 4.3, 4.2, 3.8], "900 K": [3.7, 3.7, 3.7, 3.5]}, "highest_power_factor_over_relaxation_time_1e10_W_per_m_K2_s": {"300 K": 6.2, "600 K": 8.1, "900 K": 9.1}, "doping_at_that_power_factor_per_cm3": {"300 K": 5e+20, "600 K": 8e+20, "900 K": 1e+21}, "seebeck_coefficient_at_that_power_factor_microvolt_per_K": {"300 K": -186, "600 K": -190, "900 K": -210}, "gap_of_these_bands_eV": 3.39}, "structure": {"cell": {"a": 4.753, "b": 5.609, "c": 10.083, "alpha": 90.34, "beta": 91.18, "gamma": 90.11}, "sites": [["Hf", "1a", 0, 0, 0], ["Hf", "1a", 0.004, 0.0089, 0.4955], ["Hf", "1a", 0.0099, 0.3785, 0.7545], ["Hf", "1a", 0.5113, 0.5134, 0.4921], ["Ti", "1a", 0.0044, 0.3795, 0.2435], ["Ti", "1a", 0.5012, 0.8626, 0.7501], ["Ti", "1a", 0.5002, 0.8772, 0.2459], ["Ti", "1a", 0.5044, 0.515, 1.0023], ["O", "1a", 0.2124, 0.3056, 0.4047], ["O", "1a", 0.2282, 0.075, 0.1707], ["O", "1a", 0.2414, 0.2994, 0.9241], ["O", "1a", 0.2514, 0.0775, 0.6676], ["O", "1a", 0.2629, 0.5744, 0.1598], ["O", "1a", 0.2825, 0.5877, 0.659], ["O", "1a", 0.2755, 0.7895, 0.9046], ["O", "1a", 0.297, 0.8061, 0.4044], ["O", "1a", 0.7012, 0.8023, 0.0878], ["O", "1a", 0.7207, 0.5807, 0.8464], ["O", "1a", 0.7338, 0.7962, 0.5942], ["O", "1a", 0.7528, 0.5846, 0.327], ["O", "1a", 0.7567, 0.082, 0.3271], ["O", "1a", 0.77, 0.0725, 0.8292], ["O", "1a", 0.7727, 0.3116, 0.0832], ["O", "1a", 0.7896, 0.2965, 0.5833]], "relaxed_in": "r²SCAN", "starting_structure": "a calculated one from the Materials Project"}, "ground_state": {"method": "r²SCAN", "program": "dft", "energy_above_hull_meV_per_atom": 29, "magnetic_order": "none"}, "notes_on_the_results": {"notes": ["The electrons are so heavy that they may hop rather than move in bands, which the calculation assumes.", "The bands have a gap of 3.39 eV, against a gap of 3.40 eV without spin–orbit coupling.", "Within 0.3 eV of their bottom, the conduction bands have minima at Γ (one valley), at Γ (one valley, 0.14 eV higher), at Γ (one valley, 0.23 eV higher) and at the zone-boundary point k = (0.5, 0.5, −0.5) (one valley, in one spin–orbit branch, 0.30 eV higher). Here k is in the reciprocal axes of the conventional cell. Valleys with a barrier of under 15 meV between them count as one. Where the coupling parts the spins, a valley that is named for a point may lie beside it. Where two bands cross, the interpolation can make the crossing look like a valley.", "The sums count the calculated bands' states within 1.2 eV of the band edges, with BoltzTraP2's limit on the Fermi function's argument (fd._FD_XMAX) set to 60. For the second set, our script finds the mean squared velocity at each energy in bins of 0.005 meV, on up to eight randomly shifted k-meshes.", "BoltzTraP2 interpolated the bands from 568 k-points that symmetry leaves distinct, and misses further points near the edges by about 1 meV. The crystal's lattice planes lie up to 10.1 Å apart, so each k-point near a band edge was put on a line of 12 across the zone, at right angles to those planes. As a check, the sums were repeated with lines of half as many, and with a Fourier series that is smoother from one line to the next, each time with other random shifts. That changes the given tables of Seebeck coefficients and conductivities by 3% or less, with a coefficient's size taken as at least 86 μV/K and at most 500.", "The values without an axis are for grains of all orientations side by side. In so low a symmetry the axes are the conductivity's principal ones, which are found anew at each doping and temperature. It can conduct under 5% as well along the third as it does at best, so the coefficient there is of little use.", "The highest power factor is sought among the dopings of 10¹⁷ to 10²¹ per cm³ that give the coefficient the carriers' own sign, and leave the Fermi level within 0.5 eV of the gap. At 900 K it is still rising at one of those limits."]}, "run_times": {"this_property": ["r²SCAN+SOC single point with band energies, 3 runs (24 atoms, 32 k-points): from 76 s (bands at 80 k-points) to 1.7 min (bands at 74 k-points) on 16 vCPUs (AMD EPYC), summing to 4.3 min.", "r²SCAN+SOC single point with band energies, 3 runs (24 atoms, 32 k-points, bands at 124 k-points): 3.8 to 5.1 min each on 16 vCPUs (Intel Xeon), summing to 14 min.", "BoltzTraP2, band interpolation and Boltzmann transport, 3 runs (24 atoms, 52 bands): from 39 s (286 irreducible k-points) to 69 s (568 irreducible k-points) on 4 vCPUs (AMD EPYC), summing to 2.6 min.", "BoltzTraP2, band interpolation and search for valleys (24 atoms, 52 bands, 202 irreducible k-points): 3 s on 4 vCPUs (AMD EPYC).", "Together these used 5.1 vCPU-hours."]}}